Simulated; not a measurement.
{"material": "amorphous SiO₂/largely crystalline HfO₂ with an oxide layer of 75% Gd and 25% Sr", "family": "dipole layers between amorphous silica and largely crystalline hafnia", "design": {"dopant": "Sr", "codopant": "Gd", "share": 75}, "added_cations_1e14_per_cm2": {"Gd": 5.44, "Sr": 1.81}, "method": "Learned potentials made this structure. NEP89 quenched the two films, and PET-MAD relaxed them, and then, with every mass set to 25 u, melted the middle of the stack at 5000 K, held it at 3200 K for 4.5 ps, cooled it to 1400 K in 9 ps and then to 100 K, and relaxed it. r²SCAN in VASP at 420 eV (PAW, Γ point, dipole correction) then relaxed it for up to 12 steps, towards 0.12 eV/Å. Atoms tagged 0 stayed where the potentials put them, and those tagged 2 moved as one body. A threshold shift is the vacuum step of a blank, which is the same stack with a layer of HfO₂, less this stack's. The learned potential is poor for open 4f shells, so it melted Y in place of Gd, and only the DFT relaxation tells the two apart. There Gd is trivalent, with its 4f electrons held in the core, so their levels are left out of the gap. Our DFT code has no PAW file of Eu, Gd or Yb with 4f in the core, so VASP calculated these cells. The undoped ones are our DFT code's.", "check_against_measurements": "This method missed its check: for six elements, differences between mean shifts were 0.32 V off, where 0.25 was allowed and predicting no change gives 0.44. That supports a large change's direction, and not its size. The other quantities are unchecked. Measured with Gd alone, in other stacks: about −0.35 V from a cap of unknown dose, though +0.11 V without the gate's silicon overlayer (Caraveo-Frescas et al., Applied Physics Letters, 2012). Measured with Sr alone, in other stacks: the most negative of five caps of unknown dose (Kirsch et al., Applied Physics Letters, 2008), whose shifts were 0.25 to 0.6 V in size (Sivasubramani et al., VLSI Symposium 2007).", "limits": "There is no silicon channel, gate metal or fixed charge, and the layer was put at the interface by hand. The potentials have no explicit long-range electrostatics. PET-MAD's energies favour large dipoles more than r²SCAN's do, so it probably exaggerates differences between layers. The slab's free faces can set its gap. The melt's height is fixed by an assumed volume for each oxide, which the added thickness mostly repeats.", "note": "This is one small glass. Its step scatters from glass to glass by 0.6 to 1.2 V, depending on the layer, so only the mean of many is a prediction. A state's shares are of its weight inside VASP's PAW spheres, and another division would give other shares.", "zero_of_the_shifts": "The blank only adds HfO₂ to HfO₂, which should shift nothing, yet its vacuum step lies 0.26 ± 0.05 V from that of the stack with no layer, for an unknown cause. So the zero of these shifts is unsure by about that much, and those from the blank were mostly more negative than the measured ones.", "threshold_shift_of_all_cells_V": {"mean": -0.618, "standard_error": 0.074, "cells": 128, "mean_from_the_stack_with_no_layer": -0.353}, "r2SCAN": {"vacuum_step_hafnia_less_silica_eV": -1.224, "slab_gap_eV": 4.161, "highest_filled_state_shares": {"Si": 0.0, "O": 0.92, "Hf": 0.06, "Gd": 0.02, "Sr": 0.0}, "lowest_empty_state_shares": {"Si": 0.0, "O": 0.16, "Hf": 0.83, "Gd": 0.01, "Sr": 0.0}, "threshold_shift_V": -0.316, "largest_force_left_eV_per_angstrom": 0.12, "dopants": {"Gd": {"effective_coordination_number": 5.5, "oxygen_bond_angstrom": 2.308, "share_of_its_oxygens_on_Si": 0.32, "share_of_its_oxygens_on_Hf": 0.71}, "Sr": {"effective_coordination_number": 5.86, "oxygen_bond_angstrom": 2.536, "share_of_its_oxygens_on_Si": 0.62, "share_of_its_oxygens_on_Hf": 0.62}}, "Si_O_Si_bridges": 42, "oxygens_on_one_Si": 13, "O_O_bonds": 0}, "structure_from_the_learned_potentials": {"cell_angstrom": [10.5, 10.5, 30.0], "elements": "Si O Si O O O O Si Si Si O Si Si O O O O O Si O O O Si Si O O Si O O Si Si O Si O O O O O Si O O Si O O O O O Si Si O O O O Si Si O O O O O O Si Si O O O O Si O Si O O O Hf Hf O Hf Hf O Hf Hf O O O O O O O O O Hf Hf Hf O O O O O O O Hf Hf Hf Hf O O O O Hf O O O Hf O O Hf O O O O O Hf O O O O O Hf O O O O Hf O Hf Hf Hf Hf O O O O O Hf Gd Gd O Sr O Gd O O O O O O Gd Gd O Sr O Gd O", "tags": "1111100100001101100111010101011000010011100001010010110000011100101110112221112112112111112221111212111212121111121222121121221211121111121112211111111111111111111", "positions_angstrom": [[6.518, 6.66, 10.031], [0.191, 8.085, 11.061], [1.74, 4.309, 10.865], [3.23, 1.077, 12.639], [7.308, 0.187, 10.253], [4.228, 0.771, 6.286], [3.615, 0.023, 8.64], [0.846, 6.854, 10.162], [8.544, 1.323, 6.402], [1.654, 8.799, 6.906], [7.317, 7.693, 6.383], [6.32, 3.353, 6.438], [6.819, 4.13, 11.748], [8.09, 3.706, 12.67], [10.498, 6.438, 8.827], [6.66, 3.035, 10.553], [7.055, 5.61, 11.142], [3.289, 8.769, 6.737], [4.272, 9.977, 7.255], [7.114, 8.086, 10.533], [0.533, 10.198, 12.667], [5.474, 4.156, 12.673], [1.027, 1.058, 6.117], [5.449, 3.124, 9.438], [3.034, 5.487, 8.303], [4.19, 2.282, 10.247], [7.544, 6.204, 7.025], [2.422, 7.107, 10.07], [8.376, 9.32, 8.266], [8.716, 3.806, 14.163], [4.887, 5.127, 13.835], [3.107, 3.1, 7.412], [0.102, 6.146, 7.247], [7.594, 2.522, 5.853], [7.888, 10.376, 5.986], [7.705, 3.244, 15.336], [9.104, 5.886, 6.718], [1.35, 9.315, 8.448], [2.939, 1.805, 11.209], [9.855, 10.485, 10.138], [0.689, 5.531, 11.225], [2.081, 4.222, 7.947], [1.308, 1.248, 7.722], [0.946, 4.78, 6.94], [2.177, 1.953, 5.339], [1.849, 2.961, 11.775], [8.712, 1.345, 8.046], [7.221, 9.451, 11.316], [7.343, 9.203, 6.986], [6.665, 4.953, 6.445], [3.624, 1.537, 17.632], [1.139, 9.95, 5.859], [6.245, 9.644, 12.575], [3.764, 5.859, 9.711], [8.544, 0.18, 9.17], [5.803, 9.532, 7.378], [6.145, 2.661, 7.916], [0.892, 7.412, 6.597], [7.179, 6.339, 8.604], [5.822, 6.397, 14.132], [1.398, 3.766, 9.362], [10.166, 9.595, 11.474], [2.012, 0.276, 8.834], [4.918, 3.121, 5.601], [3.21, 4.945, 10.97], [10.025, 1.533, 5.757], [1.958, 0.817, 10.338], [5.786, 9.855, 16.7], [5.046, 4.657, 9.338], [3.613, 2.255, 6.112], [4.926, 6.982, 9.991], [6.711, 0.288, 17.624], [2.11, 9.644, 22.812], [9.116, 7.973, 23.943], [0.377, 5.536, 22.334], [9.225, 9.964, 18.646], [9.142, 2.634, 21.759], [1.946, 2.494, 17.552], [9.125, 4.547, 22.84], [2.705, 4.872, 15.597], [5.596, 7.894, 20.246], [7.367, 6.728, 24.07], [3.955, 9.047, 20.302], [7.338, 1.171, 21.574], [5.614, 1.581, 23.517], [6.569, 8.552, 16.105], [7.14, 9.159, 20.099], [5.473, 7.088, 18.459], [0.458, 6.421, 20.426], [9.27, 8.165, 15.324], [3.857, 0.245, 23.35], [7.358, 0.245, 23.361], [5.613, 7.981, 23.936], [0.325, 9.11, 20.576], [2.034, 1.869, 19.661], [5.512, 4.477, 18.237], [10.236, 4.137, 16.923], [3.868, 9.167, 24.653], [3.186, 8.66, 14.486], [9.117, 1.577, 23.533], [9.964, 9.5, 16.729], [9.172, 2.481, 16.61], [3.706, 0.45, 19.37], [3.877, 5.54, 22.333], [2.636, 4.355, 17.687], [2.116, 1.581, 23.515], [5.581, 1.479, 19.756], [2.105, 7.074, 22.136], [3.837, 5.791, 18.505], [3.878, 3.631, 21.224], [9.112, 5.33, 14.563], [3.776, 1.097, 21.491], [2.112, 2.669, 21.74], [5.627, 4.553, 22.83], [5.611, 0.224, 15.294], [0.356, 0.243, 23.36], [5.607, 7.073, 22.13], [3.866, 6.726, 24.073], [1.97, 9.869, 18.808], [0.362, 9.163, 24.661], [10.162, 7.645, 17.694], [7.476, 0.589, 19.478], [7.356, 9.166, 24.661], [3.885, 6.301, 20.451], [2.126, 4.551, 22.831], [0.367, 6.722, 24.079], [7.35, 3.672, 20.981], [7.382, 5.537, 22.332], [7.379, 6.202, 20.315], [9.164, 1.668, 19.948], [0.204, 1.416, 17.6], [5.615, 9.646, 22.801], [9.833, 6.095, 16.323], [0.45, 1.151, 21.581], [7.307, 4.603, 18.927], [0.331, 0.435, 19.623], [5.564, 2.528, 21.646], [2.112, 7.976, 23.941], [1.153, 10.016, 15.825], [2.38, 7.193, 18.482], [0.355, 3.643, 21.286], [9.119, 7.07, 22.135], [9.11, 9.64, 22.815], [1.963, 7.963, 20.251], [4.402, 10.059, 13.613], [6.099, 6.4, 16.287], [1.242, 6.273, 15.544], [5.667, 2.488, 16.619], [2.106, 2.835, 15.532], [1.078, 1.227, 14.149], [9.947, 2.704, 14.398], [7.817, 2.81, 18.063], [4.776, 4.296, 15.276], [8.658, 9.399, 12.176], [4.42, 9.553, 17.502], [8.869, 0.404, 15.699], [9.211, 7.774, 19.893], [7.806, 9.466, 14.428], [7.996, 5.762, 17.438], [1.624, 7.267, 13.262], [3.847, 6.412, 16.504], [2.664, 8.484, 16.657], [3.268, 5.462, 13.707]]}, "structure_after_r2SCAN": {"cell_angstrom": [10.5, 10.5, 30.0], "elements": "Si O Si O O O O Si Si Si O Si Si O O O O O Si O O O Si Si O O Si O O Si Si O Si O O O O O Si O O Si O O O O O Si Si O O O O Si Si O O O O O O Si Si O O O O Si O Si O O O Hf Hf O Hf Hf O Hf Hf O O O O O O O O O Hf Hf Hf O O O O O O O Hf Hf Hf Hf O O O O Hf O O O Hf O O Hf O O O O O Hf O O O O O Hf O O O O Hf O Hf Hf Hf Hf O O O O O Hf Gd Gd O Sr O Gd O O O O O O Gd Gd O Sr O Gd O", "tags": "1111100100001101100111010101011000010011100001010010110000011100101110112221112112112111112221111212111212121111121222121121221211121111121112211111111111111111111", "positions_angstrom": [[6.528, 6.649, 10.033], [0.216, 8.087, 11.017], [1.708, 4.287, 10.845], [3.248, 1.137, 12.613], [7.309, 0.189, 10.236], [4.228, 0.771, 6.286], [3.615, 0.023, 8.64], [0.838, 6.842, 10.157], [8.544, 1.323, 6.402], [1.654, 8.799, 6.906], [7.317, 7.693, 6.383], [6.32, 3.353, 6.438], [6.973, 4.081, 11.669], [8.287, 3.772, 12.573], [10.498, 6.438, 8.827], [6.786, 3.018, 10.449], [7.091, 5.584, 11.103], [3.289, 8.769, 6.737], [4.272, 9.977, 7.255], [7.113, 8.078, 10.511], [0.584, 10.212, 12.587], [5.636, 3.927, 12.585], [1.027, 1.058, 6.117], [5.496, 3.115, 9.429], [3.034, 5.487, 8.303], [4.236, 2.28, 10.229], [7.544, 6.204, 7.025], [2.428, 7.084, 10.109], [8.376, 9.32, 8.266], [8.926, 3.994, 14.053], [5.126, 4.945, 13.74], [3.107, 3.1, 7.412], [0.102, 6.146, 7.247], [7.594, 2.522, 5.853], [7.888, 10.376, 5.986], [7.962, 3.466, 15.28], [9.104, 5.886, 6.718], [1.35, 9.315, 8.448], [2.968, 1.83, 11.175], [9.88, 10.494, 10.096], [0.67, 5.508, 11.201], [2.081, 4.222, 7.947], [1.308, 1.248, 7.722], [0.946, 4.78, 6.94], [2.177, 1.953, 5.339], [1.834, 2.949, 11.757], [8.712, 1.345, 8.046], [7.252, 9.439, 11.286], [7.343, 9.203, 6.986], [6.665, 4.953, 6.445], [3.932, 1.538, 17.454], [1.139, 9.95, 5.859], [6.31, 9.674, 12.547], [3.781, 5.824, 9.713], [8.544, 0.18, 9.17], [5.803, 9.532, 7.378], [6.145, 2.661, 7.916], [0.892, 7.412, 6.597], [7.179, 6.339, 8.604], [6.138, 6.161, 13.954], [1.391, 3.741, 9.343], [10.209, 9.59, 11.422], [2.012, 0.276, 8.834], [4.918, 3.121, 5.601], [3.19, 4.909, 10.954], [10.025, 1.533, 5.757], [1.979, 0.842, 10.325], [6.001, 9.827, 16.575], [5.054, 4.643, 9.35], [3.613, 2.255, 6.112], [4.926, 6.952, 10.025], [7.025, 0.176, 17.486], [2.451, 9.628, 22.585], [9.457, 7.956, 23.715], [0.718, 5.52, 22.106], [9.542, 9.963, 18.449], [9.488, 2.626, 21.557], [2.275, 2.503, 17.416], [9.467, 4.53, 22.612], [2.97, 4.853, 15.487], [5.92, 7.886, 20.048], [7.708, 6.711, 23.843], [4.279, 9.037, 20.122], [7.659, 1.178, 21.369], [5.956, 1.564, 23.289], [6.699, 8.529, 15.879], [7.46, 9.16, 19.937], [5.798, 7.149, 18.251], [0.797, 6.417, 20.206], [9.442, 8.279, 15.288], [4.198, 0.228, 23.122], [7.7, 0.228, 23.133], [5.955, 7.964, 23.708], [0.626, 9.109, 20.381], [2.35, 1.852, 19.479], [5.97, 4.578, 17.987], [10.592, 4.275, 16.748], [4.21, 9.15, 24.425], [3.468, 8.584, 14.317], [9.458, 1.56, 23.305], [10.294, 9.648, 16.54], [9.54, 2.624, 16.429], [4.02, 0.416, 19.159], [4.218, 5.523, 22.105], [3.004, 4.336, 17.566], [2.457, 1.564, 23.287], [5.921, 1.492, 19.531], [2.446, 7.057, 21.908], [4.222, 5.798, 18.307], [4.214, 3.61, 21.014], [9.33, 5.522, 14.443], [4.126, 1.087, 21.277], [2.454, 2.657, 21.531], [5.968, 4.537, 22.602], [5.898, 0.3, 15.222], [0.697, 0.226, 23.132], [5.948, 7.056, 21.902], [4.208, 6.709, 23.846], [2.281, 9.873, 18.667], [0.703, 9.146, 24.433], [10.796, 7.813, 17.396], [7.801, 0.557, 19.306], [7.697, 9.149, 24.434], [4.296, 6.264, 20.249], [2.467, 4.534, 22.604], [0.708, 6.705, 23.852], [7.711, 3.677, 20.763], [7.723, 5.52, 22.105], [7.685, 6.207, 20.136], [9.485, 1.642, 19.769], [0.492, 1.471, 17.436], [5.957, 9.629, 22.573], [10.186, 6.244, 16.152], [0.785, 1.154, 21.379], [7.721, 4.633, 18.766], [0.645, 0.437, 19.449], [5.897, 2.51, 21.428], [2.454, 7.96, 23.714], [1.473, 10.124, 15.62], [2.758, 7.154, 18.356], [0.698, 3.631, 21.077], [9.461, 7.053, 21.907], [9.451, 9.624, 22.588], [2.281, 7.984, 20.062], [4.529, 10.197, 13.619], [6.496, 6.332, 16.096], [1.576, 6.336, 15.349], [6.023, 2.478, 16.572], [2.316, 2.86, 15.418], [1.209, 1.31, 13.997], [10.171, 2.924, 14.273], [8.205, 2.856, 17.891], [4.966, 4.144, 15.177], [8.705, 9.379, 12.101], [4.626, 9.561, 17.36], [9.249, 0.592, 15.475], [9.525, 7.743, 19.624], [8.002, 9.619, 14.344], [8.498, 5.949, 17.443], [2.102, 7.206, 12.972], [4.182, 6.36, 16.322], [2.814, 8.369, 16.473], [3.533, 5.351, 13.592]]}, "run_times": ["melt and quench of 2 cells with the learned potential PET-MAD, 64 runs (163 atoms): 2,127 to 6,183 s each on 4 vCPUs (AMD EPYC, Intel Xeon).", "r²SCAN relaxation in VASP, 128 runs (163 atoms): 764 to 6,133 s each on 16 vCPUs (AMD EPYC, Intel Xeon).", "HSE06 single point in VASP, 4 runs (163 atoms): 1,410 to 1,821 s each on 16 vCPUs (AMD EPYC, Intel Xeon)."]}